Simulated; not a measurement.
{"formula": "RbTl2ScF6", "space_group": "P2_1/c", "property": "effective masses", "method": {"name": "r²SCAN without spin–orbit coupling or phonons, as the bare bands' conductivity masses, averaged over each edge's carriers at 300 K", "program": "The DFT code and BoltzTraP2 26.3.1"}, "notes": ["A carrier's mass is the harmonic mean over directions.", "The distance to the next band is the least at one k-point, among the states within 0.1 eV of the edge.", "Spin–orbit coupling on its heavy atoms can change the masses markedly.", "The remaining notes are on the crystal's structure and ground state.", "The gap of a halide in r²SCAN is typically 25 to 35% too narrow, by our tests.", "With spin–orbit coupling a gap in r²SCAN is usually too narrow, so it needn't be nearer the real one than the gap without."], "caution": "Some of these results are doubtful; see the notes after them.", "structure": {"cell": {"a": 6.091, "b": 6.909, "c": 11.035, "beta": 123.63}, "sites": [["Rb", "2a", 0, 0, 0], ["Tl", "4e", 0.2229, 0.0411, 0.7335], ["Sc", "2d", 0.5, 0, 0.5], ["F", "4e", 0.2058, 0.152, 0.4909], ["F", "4e", 0.2546, 0.7307, 0.9272], ["F", "4e", 0.3637, 0.0742, 0.2922]], "relaxed_in": "r²SCAN", "starting_structure": "a calculated one from the Alexandria database"}, "values": {"electron_mass_mₑ": 0.58, "electron_masses_by_direction_mₑ": {"at 3° from the normal to the ab plane": 0.4, "at 3° from a": 0.71, "along b": 0.82}, "electron_density_of_states_mass_mₑ": 0.67, "effective_density_of_conduction_states_at_300_K_per_cm3": 1.4e+19, "conduction_bottom_at": "Γ", "distance_to_the_next_conduction_band_eV": 0.0, "hole_mass_mₑ": 12, "hole_masses_by_direction_mₑ": {"at 17° from a": 9.4, "along b": 12, "at 17° from the normal to the ab plane": 17}, "hole_density_of_states_mass_mₑ": 12, "effective_density_of_valence_states_at_300_K_per_cm3": 1.1e+21, "valence_top_at": "Γ", "distance_to_the_next_valence_band_eV": 0.0}, "ground_state": {"method": "r²SCAN", "program": "dft", "energy_above_hull_meV_per_atom": 12, "magnetic_order": "none"}, "notes_on_the_results": {"on_the_method": {"known_error": "We have no test on bands as narrow as its holes', whose masses depend strongly on the functional, and whose real carriers often hop as small polarons."}}, "run_times": {"this_property": ["r²SCAN single point with band energies, 6 runs (20 atoms, 24 k-points): from 6 s (bands at 45 k-points) to 25 s (bands at 320 k-points) on 16 vCPUs (AMD EPYC), summing to 78 s.", "r²SCAN single point with band energies (20 atoms, 24 k-points, bands at 1 k-point): 14 s on 4 vCPUs (Intel Xeon).", "BoltzTraP2, band interpolation and Boltzmann transport (20 atoms, 6 bands, 649 irreducible k-points): 27 s on 4 vCPUs (AMD EPYC).", "Together these used 24 vCPU-minutes."]}}